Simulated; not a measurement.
{"formula": "In2WO6", "space_group": "Pnnm", "property": "spin–orbit splittings at the band edges", "method": {"name": "r²SCAN with spin–orbit coupling", "program": "dft", "known_error": "In our tests on 11 semiconductors with no atom heavier than tellurium, r²SCAN's split-off energies were typically 5% under the measured ones (in Carrier and Wei, arXiv:cond-mat/0403409), while its gaps are usually too narrow, and its spin splittings have had only one test against measurement (Sakano et al., arXiv:1205.3005)."}, "notes": ["The bands, and so the gap, were made self-consistent with spin–orbit coupling, with no atom moved.", "The crystal has an inversion, which with time reversal keeps every level twofold, so no band's spins are split.", "Coordinates of k are in the reciprocal axes of the conventional cell.", "The remaining notes are on the crystal's structure and ground state.", "The gap in r²SCAN is typically 20 to 30% too narrow, by our tests."], "structure": {"cell": {"a": 5.083, "b": 5.355, "c": 8.822}, "sites": [["In", "4e", 0, 0, 0.1982], ["W", "2c", 0, 0.5, 0], ["O", "4g", 0.1872, 0.1961, 0], ["O", "8h", 0.2159, 0.6497, 0.1573]], "relaxed_in": "r²SCAN", "starting_structure": "a calculated one from the Alexandria database"}, "values": {"r²SCAN_gap_without_the_coupling_eV": 2.89, "r²SCAN_gap_with_the_coupling_eV": 2.84, "valence_top_at": "Γ", "conduction_bottom_at": "zone-boundary point k = (0, 0.5, 0.5)", "valence_spin_splitting_meV": 0, "valence_spin_splitting_coefficient_α_eV_Å": 0, "conduction_spin_splitting_meV": 0, "conduction_spin_splitting_coefficient_α_eV_Å": 0}, "ground_state": {"method": "r²SCAN", "program": "dft", "energy_above_hull_meV_per_atom": 84, "magnetic_order": "none"}, "notes_on_the_results": {"notes": ["Without the coupling, neither edge is a threefold level that lies clear of the other bands, so no split-off energy is given.", "The remaining notes are on the crystal's structure and ground state.", "The crystal lies 84 meV per atom above another structure of this formula, one built by analogy with a form of Fe₂WO₆, in space group Pbcn."]}, "run_times": {"this_property": ["r²SCAN+SOC single point with band energies (18 atoms, 36 k-points, with a search for the band edges over many further k-points): 11 s on 16 vCPUs (AMD EPYC)."]}}